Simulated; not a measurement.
{"formula": "Ba2Pd3Bi5", "space_group": "Ibam", "property": "Bader charges", "method": {"name": "r²SCAN+rVV10, with Bader's analysis of the density", "program": "our DFT code", "known_error": "In our tests on over 100 crystals, our DFT code's and VASP's mean charges of an element differed by 0.01 e in the median, and by about 0.3 e at most, in perchlorates, where our DFT code's match a calculation with all the electrons."}, "notes": ["Sites are numbered by element in the order of the structure's list, and are given only where an element's atoms differ by 0.05 e or more.", "A Bader charge is not an oxidation state: in a salt it's usually smaller, and in an alloy it also counts how the atoms share the space.", "Our own script averages the atoms' charges, and gives any maximum of the density on a bond between two like atoms of a non-metal or metalloid to those atoms.", "Electrons between the atoms, as in an electride, count as an atom's unless the density has a maximum there.", "The values leave out spin–orbit coupling."], "structure": {"cell": {"a": 11.138, "b": 14.115, "c": 7.151}, "sites": [["Ba", "8j", 0.2465, 0.3671, 0], ["Pd", "4a", 0, 0, 0.25], ["Pd", "8j", 0.1101, 0.6281, 0], ["Bi", "4b", 0.5, 0, 0.25], ["Bi", "8g", 0, 0.2475, 0.25], ["Bi", "8j", 0.1467, 0.0982, 0]], "relaxed_in": "r²SCAN+rVV10", "starting_structure": "a calculated one from the Alexandria database"}, "values": {"mean_charges_e": {"Ba": 1.27, "Pd": -0.64, "Bi": -0.13}, "charges_of_unlike_sites_e": {"Pd1": -0.56, "Pd2": -0.68, "Bi1": -0.06, "Bi2": -0.13, "Bi3": -0.16}, "mean_basin_volumes_Å3": {"Ba": 28.1, "Pd": 23.8, "Bi": 30.7}}, "ground_state": {"method": "r²SCAN+rVV10", "program": "our DFT code", "energy_above_hull_meV_per_atom": 49, "magnetic_order": "none"}, "run_times": {"this_property": ["Our DFT code, r²SCAN+rVV10 single point with Bader charges (20 atoms, 192 k-points): 25 s on 16 vCPUs (AMD EPYC)."]}}